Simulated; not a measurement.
{"formula": "AgBiW2O8", "space_group": "C2/m", "property": "large polarons", "method": {"name": "r²SCAN, by Fröhlich's model and Feynman's solution of it, from the band masses, the Born charges and the vibrations at Γ", "program": "dft", "known_error": "In our tests on six simple semiconductors and halides, the electrons' coupling lay within 20% of the value that follows from measurements in five (listed by Devreese, arXiv:cond-mat/0004497) and was half of it in CuCl (whose measured phonon we took from memory), and holes, edges of d or f bands and compounds of Pb, Bi or Po weren't tested."}, "notes": ["Spin–orbit coupling is left out. Where an edge is made of the levels of Bi or W, other than s levels, it can change that carrier's mass severalfold, and the other values change with the mass.", "Masses are in electron masses, at the polar phonons' energy from each band edge, and α is the Fröhlich coupling. The model leaves out short-range forces, which can trap a carrier whatever its α.", "Here k is in the reciprocal vectors of the cell that is given.", "The remaining notes are on the crystal's structure and ground state.", "r²SCAN puts Cu's and Ag's filled d levels too high, so such a compound's gap is typically 0.8 to 1.5 eV too narrow, and can close.", "With spin–orbit coupling a gap in r²SCAN is usually too narrow, so it needn't be nearer the real one than the gap without."], "caution": "Some of these results are doubtful; see the notes after them.", "structure": {"cell": {"a": 10.181, "b": 11.058, "c": 7.271, "beta": 128.21}, "sites": [["Ag", "4i", 0.1973, 0, 0.5128], ["Bi", "4g", 0, 0.2147, 0], ["W", "4h", 0, 0.3412, 0.5], ["W", "4i", 0.2838, 0, 0.0199], ["O", "4i", 0.0596, 0, 0.8402], ["O", "4i", 0.4798, 0, 0.66], ["O", "8j", 0.0547, 0.2437, 0.3631], ["O", "8j", 0.1732, 0.3752, 0.0956], ["O", "8j", 0.2231, 0.3789, 0.7644]], "relaxed_in": "r²SCAN", "starting_structure": "a calculated one from the Materials Project"}, "values": {"electron_frohlich_coupling": null, "electron_polaron_binding_meV": null, "electron_polaron_mass_m_e": null, "hole_frohlich_coupling": null, "hole_polaron_binding_meV": null, "hole_polaron_mass_m_e": null, "mean_longitudinal_polar_phonon_meV": null}, "ground_state": {"method": "r²SCAN", "program": "dft", "energy_above_hull_meV_per_atom": 0, "magnetic_order": "none"}, "notes_on_the_results": {"notes": ["A polar vibration is so soft that the coupling depends on small errors in the forces. The lowest polar one lies at 20 cm⁻¹, and its kinetic energy is 85% Ag. Adding (2.5 meV)² to the square of each vibration's energy changes the coupling by more than our limit of 8%.", "ε∞ is 5.20 and ε₀ is 40.1, and 1/ε∞ − 1/ε₀, as a mean over directions, is 0.166. The longitudinal polar modes that screen most lie between 15 and 112 meV. One mean stands for them only roughly. Of all this, only ε∞ counts as a value.", "Electrons, at a point near k = (0.75, 0, −0.67): the conductivity mass is 1.4, and α uses ⟨√m⟩² = 1.5. Summed over the polar modes, α is 4.05, and with a mean phonon of 42 meV the length √(ħ/2mω) is 7.8 Å. The polaron is bound by 182 meV, and its mass is 3.9. None of these numbers for the electrons counts as a value, since they rest on that soft vibration, and since in r²SCAN another valley at the zone-boundary point k = (0, 1, 0), or a flat stretch of the band, lies within 0.05 eV of their edge, and the model leaves that out.", "Holes, at a point near k = (0.58, 0, −0.47): the conductivity mass is 3.2, and α uses ⟨√m⟩² = 3.4. Summed over the polar modes, α is 6.04, and with a mean phonon of 43 meV the length √(ħ/2mω) is 5.1 Å. The polaron is bound by 290 meV, and its mass is 29. The polaron's binding and mass are unsure, since so strongly coupled a carrier may well trap itself and hop, which a large polaron's model doesn't describe. None of these numbers for the holes counts as a value, since they rest on that soft vibration.", "The lowest vibration at Γ, at 4i cm⁻¹, is too near zero to tell whether the crystal would distort."]}, "run_times": {"this_property": ["r²SCAN DFPT Γ-point phonons, permittivity and Born charges with their ground state (24 atoms, 48 k-points, further k-points of its own for the field's response): 85 s on 16 vCPUs (Intel Xeon).", "r²SCAN DFPT Γ-point phonons with their ground state (24 atoms, 192 k-points): 3.7 min on 16 vCPUs (AMD EPYC).", "r²SCAN single point with band energies, 2 runs (24 atoms, 32 k-points, bands at 197 k-points): 30 to 36 s each on 16 vCPUs.", "r²SCAN single point with band energies, 4 runs (24 atoms, 32 k-points): from 11 s (bands at 1 k-point) to 15 s (bands at 5 k-points) on 4 vCPUs (AMD EPYC), summing to 53 s.", "Together these used 1.7 vCPU-hours."]}}